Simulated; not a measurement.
{"formula": "TaAl4", "space_group": "I4/m", "property": "plasma frequency and Fermi velocity", "method": {"name": "r²SCAN", "program": "The DFT code and BoltzTraP2 26.3.1", "known_error": "In our tests on 28 metals, its plasma frequencies missed the measured ones by 13% in the median and were mostly too high, most of all in the magnets Fe and FeSn, at 1.7 and 2.6 times the measured."}, "notes": ["BoltzTraP2 interpolated the bands from 1155 irreducible k-points. The sums over the Fermi surface are at 300 K, without spin–orbit coupling. The plasma frequency is Drude's, unscreened. All electrons are taken to have one mean free path λ, which isn't calculated. Correlations that make electrons heavier are left out."], "values": {"plasma_frequency_eV": 4.25, "rms_fermi_velocity_1e5_m_per_s": 4.55, "resistivity_times_mean_free_path_1e-16_ohm_m2": 13.2, "lowest_plasma_frequency_eV": 3.34, "highest_plasma_frequency_eV": 4.63, "resistivity_times_mean_free_path_along_best_axis_1e-16_ohm_m2": 11.2, "resistivity_times_mean_free_path_along_worst_axis_1e-16_ohm_m2": 20.7}, "structure": {"cell": {"a": 6.537, "c": 3.742}, "sites": [["Ta", "2a", 0, 0, 0], ["Al", "8h", 0.2037, 0.389, 0]], "relaxed_in": "r²SCAN", "starting_structure": "a calculated one from the Alexandria database"}, "ground_state": {"method": "r²SCAN", "program": "dft", "energy_above_hull_meV_per_atom": 106, "magnetic_order": "none"}, "notes_on_the_results": {"notes": ["The plasma frequency is 4.63 eV in the ab plane and 3.34 along c, with a root mean square of 4.25. On their own k-mesh, these sums have 0.53 states per eV and atom at the Fermi level.", "The resistivity times λ is 11.2 × 10⁻¹⁶ Ω m² in the ab plane and 20.7 along c, with a harmonic mean of 13.2."]}, "run_times": {"this_property": ["r²SCAN single point with band energies, 4 runs (5 atoms, 648 k-points): from 8 s (bands at 143 k-points) to 10 s (bands at 320 k-points) on 4 vCPUs (AMD EPYC), summing to 35 s.", "r²SCAN single point with band energies (5 atoms, 648 k-points, bands at 1,155 k-points): 7 s on 16 vCPUs (AMD EPYC).", "BoltzTraP2, band interpolation and Boltzmann transport, 3 runs (5 atoms): from 7 s (5 bands, 143 irreducible k-points) to 12 s (6 bands, 1,155 irreducible k-points) on 4 vCPUs (AMD EPYC), summing to 26 s.", "Together these used 5.9 vCPU-minutes."]}}